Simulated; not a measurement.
{"what": "Decomposition of Al(hfac)Cl2 in the gas", "formula": "AlC5HO2Cl2F6", "abbreviations": {"hfac": "hexafluoroacetylacetonate, C5HO2F6"}, "about": "The first step by which one uncharged molecule falls into two, in the gas, which competes with atomic layer deposition. Routes of several steps, chains of radicals, reactions between molecules and those on surfaces weren't searched, and any of them can be far faster. The molecule is a precursor, a co-reactant or a possible by-product of a cycle that deposits a conductor, and may never have been made. Formulas show which atoms are joined, and no multiple bonds.", "method": {"program": "The DFT code, in Gaussian basis sets, with all electrons and scalar relativity (X2C), but for the values that are marked as in plane waves.", "search": "The learned potential OrbMol-v2 searched each species' shapes, conformers and spins. It also ranked the breaking of every bond outside a ring, and the usual eliminations, in which an atom or group moves through a ring of up to six to another that then leaves. It sought the saddles of up to six with low products. DFT followed the loss of each ligand from a metal, and what the potential found likeliest of the rest. Retro-ene steps, those that break two bonds of a ring, and most within one alkyl group weren't searched.", "structures": "The lowest few forms of each low spin, and the saddles, were relaxed in PBE0-D3(BJ), which also gave the harmonic vibrations. That used x2c-TZVPPall on C and H, and the energies' basis on other atoms.", "energies": "Single points on those structures, each with a search for lower electronic states, in x2c-TZVPPall (quadruple zeta from K on) with added diffuse functions, and with no counterpoise correction. Open shells are unrestricted, and so is a singlet where that lowers it. Each species has the spin that is lowest in ωB97M-V, which is the main method, and a saddle has the molecule's. ωB97M(2) is a double hybrid, which can fail badly for a partly filled d shell.", "CCSD(T)": "On restricted Hartree–Fock orbitals, in x2c-TZVPPall, plus MP2's change on going to x2c-QZVPPall with added diffuse functions. Hf to Hg instead have cc-pwCVTZ-PP and cc-pwCVQZ-PP, with core potentials. The valence is correlated, with any shells just under it. It isn't extrapolated to a complete basis.", "plane_waves": "Four functionals that are used on metals' surfaces are shown for comparison, and enter no rate. They are PAW single points on the same structures and spins, with 10 Å or more between periodic images, and cutoffs centred on 510 or 570 eV. RPBE has no dispersion, and optB88-vdW is close kin to rev-vdW-DF2, so their agreement shows little.", "thermal_terms": "An ideal gas of rigid rotors with unscaled harmonic vibrations, in one conformer. The entropy of modes under about 100 cm⁻¹ is damped by Grimme's formula. All the methods share these terms, and the spin–orbit shift.", "charges_and_bond_orders": "Intrinsic charges come from the DFT code's own form of intrinsic atomic orbitals, and bond orders are Wiberg–Mayer indices in similar orbitals.", "rates": "A channel with a saddle has transition-state theory's rate, with no tunnelling. One without is a rough ceiling, as no path was calculated: the equilibrium constant, times the rate at which its products would rejoin at every collision of hard spheres 5 Å across. That ceiling and kT/h cap every channel. A barrier to rejoining, a change of spin or the need to line up can make the real rate lower by powers of ten. Each is then slowed to 100 Pa of N2 by Lindemann and Hinshelwood's formula, with strong collisions and harmonic states. They're forward rates alone, and an error of 10 kJ/mol changes one 8-fold at 300 °C. The shared entropies' error can be tenfold too, and isn't in the spread."}, "check_against_measurements": "On 36 measured main-group bond enthalpies (nearly all to H, halogens or alkyls, and none of them to Ga or In), ωB97M-V is off by a mean of 10 kJ/mol (3.1%), and passes the marks that were set beforehand. Those had too few cases like this molecule's fastest channel to check it. Against 5 measured rates of silanes' and aluminium alkyls' eliminations at high pressure, the rates were off by a mean factor of 18.1 in ωB97M-V, 19.8 in PBE0-D3(BJ) and 86.0 in r²SCAN-D4. As free-energy barriers, in ωB97M-V, 8 differences between them of over 0.2 eV (0.68 on average) were 29% off, and 100% had the right sign. So ωB97M-V missed our pass mark (tenfold, with differences under 50% off and 85% right in sign). No transition metal's rate was checked, nor the slowing at low pressure.", "searched": {"starts_of_the_molecule": 28, "channels_ranked_by_the_learned_potential": 12, "saddles_sought": 1, "saddles_that_it_found": 0}, "doubts": ["Some of these results are doubtful; see the notes after them."], "channels": [{"reaction": "Al(hfac)Cl2 → Al(CF3C(O)CHCO)Cl2 + CF3", "how": "a covalent bond breaks", "products_less_the_molecule": {"enthalpy_at_298_K_kJ_per_mol": {"ωB97M-V": 399.9, "PBE0-D3(BJ)": 377.8, "r²SCAN-D4": 365.2, "ωB97M(2)": 398.8, "CCSD(T)": 394.8}, "agreement": "They agree on its sign, and span 35 kJ/mol, or 9% of ωB97M-V's.", "the_same_in_plane_waves": {"rev-vdW-DF2": 375.8, "r²SCAN+rVV10": 366.9, "optB88-vdW": 371.9, "RPBE": 332.8}, "PBE0-D3(BJ)_entropy_at_298_K_and_1_bar_J_per_mol_K": 201}, "ceiling_on_the_forward_rate_at_300_°C": {"log10_per_s_in_100_Pa_of_N2": {"ωB97M-V": -16.0, "PBE0-D3(BJ)": -14.0, "r²SCAN-D4": -12.9, "ωB97M(2)": -15.9, "CCSD(T)": -15.6}, "in_ωB97M-V": {"at_high_pressure": {"log10_per_s": -16.0, "Arrhenius_energy_kJ_per_mol": 401, "log10_of_the_prefactor_per_s": 20.5}, "log10_of_the_share_of_10_Pa_of_this_reactant_that_this_step_alone_would_split_at_equilibrium": -10.9}}}, {"reaction": "Al(hfac)Cl2 → Al(hfac)Cl + Cl", "how": "a ligand leaves the metal", "products_less_the_molecule": {"enthalpy_at_298_K_kJ_per_mol": {"ωB97M-V": 438.6, "PBE0-D3(BJ)": 432.0, "r²SCAN-D4": 437.1, "ωB97M(2)": 440.8, "CCSD(T)": 428.8}, "agreement": "They agree on its sign, and span 12 kJ/mol, or 3% of ωB97M-V's.", "the_same_in_plane_waves": {"rev-vdW-DF2": 433.4, "r²SCAN+rVV10": 437.7, "optB88-vdW": 430.7, "RPBE": 413.7}, "spin–orbit_shift_within_those_kJ_per_mol (only degenerate radicals' and atoms' first-order lowering)": -3.7, "PBE0-D3(BJ)_entropy_at_298_K_and_1_bar_J_per_mol_K": 132}, "ceiling_on_the_forward_rate_at_300_°C": {"log10_per_s_in_100_Pa_of_N2": {"ωB97M-V": -23.1, "PBE0-D3(BJ)": -22.5, "r²SCAN-D4": -23.0, "ωB97M(2)": -23.3, "CCSD(T)": -22.2}, "in_ωB97M-V": {"at_high_pressure": {"log10_per_s": -23.1, "Arrhenius_energy_kJ_per_mol": 439, "log10_of_the_prefactor_per_s": 16.9}, "log10_of_the_share_of_10_Pa_of_this_reactant_that_this_step_alone_would_split_at_equilibrium": -14.5}}}, {"reaction": "Al(hfac)Cl2 → AlCl2 + hfac", "how": "a ligand leaves the metal", "products_less_the_molecule": {"enthalpy_at_298_K_kJ_per_mol": {"ωB97M-V": 577.7, "PBE0-D3(BJ)": 558.2, "r²SCAN-D4": 562.2, "ωB97M(2)": 573.4, "CCSD(T)": 574.2}, "agreement": "They agree on its sign, and span 19 kJ/mol, or 3% of ωB97M-V's.", "the_same_in_plane_waves": {"rev-vdW-DF2": 546.5, "r²SCAN+rVV10": 566.2, "optB88-vdW": 548.7, "RPBE": 492.0}, "PBE0-D3(BJ)_entropy_at_298_K_and_1_bar_J_per_mol_K": 220}, "ceiling_on_the_forward_rate_at_300_°C": {"log10_per_s_in_100_Pa_of_N2": {"ωB97M-V": -31.3, "PBE0-D3(BJ)": -29.5, "r²SCAN-D4": -29.9, "ωB97M(2)": -30.9, "CCSD(T)": -31.0}, "in_ωB97M-V": {"at_high_pressure": {"log10_per_s": -31.3, "Arrhenius_energy_kJ_per_mol": 578, "log10_of_the_prefactor_per_s": 21.4}, "log10_of_the_share_of_10_Pa_of_this_reactant_that_this_step_alone_would_split_at_equilibrium": -18.5}}}, {"reaction": "Al(hfac)Cl2 → Al(CF3)Cl2 + CF3C(O)CHCO", "how": "an elimination", "products_less_the_molecule": {"enthalpy_at_298_K_kJ_per_mol": {"ωB97M-V": 352.3, "PBE0-D3(BJ)": 356.9, "r²SCAN-D4": 356.2, "ωB97M(2)": 349.7, "CCSD(T)": 358.7}, "agreement": "They agree on its sign, and span 9 kJ/mol, or 3% of ωB97M-V's.", "the_same_in_plane_waves": {"rev-vdW-DF2": 326.6, "r²SCAN+rVV10": 363.1, "optB88-vdW": 328.4, "RPBE": 266.9}, "PBE0-D3(BJ)_entropy_at_298_K_and_1_bar_J_per_mol_K": 235}, "saddle": "In 48 tries the learned potential found no saddle that joins these, which doesn't show that there is none. It has no rate."}], "these_channels_together": {"conditions": "10 Pa of the vapour in 100 Pa of N2. In ωB97M-V at 300 °C the fastest is Al(hfac)Cl2 → Al(CF3C(O)CHCO)Cl2 + CF3, which has only a ceiling. It's for single molecules, with no oligomer counted.", "fastest_of_them_at_300_°C": "the same in every method", "log10_of_the_ceiling_on_the_forward_rate_per_s": {"100 °C": {"ωB97M-V": -35.6, "PBE0-D3(BJ)": -32.5, "r²SCAN-D4": -30.8, "ωB97M(2)": -35.5, "CCSD(T)": -34.9}, "200 °C": {"ωB97M-V": -23.8, "PBE0-D3(BJ)": -21.3, "r²SCAN-D4": -19.9, "ωB97M(2)": -23.6, "CCSD(T)": -23.2}, "300 °C": {"ωB97M-V": -16.0, "PBE0-D3(BJ)": -14.0, "r²SCAN-D4": -12.9, "ωB97M(2)": -15.9, "CCSD(T)": -15.6}, "400 °C": {"ωB97M-V": -10.6, "PBE0-D3(BJ)": -8.9, "r²SCAN-D4": -7.9, "ωB97M(2)": -10.5, "CCSD(T)": -10.2}}, "spread_across_methods_in_powers_of_ten": {"100 °C": 4.9, "200 °C": 3.8, "300 °C": 3.2, "400 °C": 2.7}, "°C_at_which_the_ceiling_on_the_forward_rate_reaches_0.01_per_s": {"ωB97M-V": 660, "PBE0-D3(BJ)": 610, "r²SCAN-D4": 580, "ωB97M(2)": 655, "CCSD(T)": 650}, "°C_at_which_Al(hfac)Cl2 → Al(CF3C(O)CHCO)Cl2 + CF3_alone_would_split_1%_of_10_Pa_of_its_reactant_at_equilibrium": {"ωB97M-V": "over 800", "PBE0-D3(BJ)": 775, "r²SCAN-D4": 740, "ωB97M(2)": "over 800", "CCSD(T)": "over 800"}}, "species": [{"species": "Al(hfac)Cl2", "spin_in_ωB97M-V": "singlet", "in_PBE0-D3(BJ)": {"ligands": [{"ligand": "Cl", "count": 2, "distances_Å": {"Al–Cl": [2.084]}, "summed_bond_order": 0.91, "intrinsic_charge_e": -0.39}, {"ligand": "hfac", "count": 1, "distances_Å": {"Al–O": [1.824, 1.824]}, "summed_bond_order": 0.92, "intrinsic_charge_e": -0.4}], "centre's_charge_e": {"intrinsic": 1.17, "Bader": 2.49}, "dipole_moment_D": 3.84, "highest_filled_level_eV": -8.93, "orbital_gap_eV": 4.91, "zero_point_energy_kJ_per_mol": 189.2, "entropy_at_298_K_J_per_mol_K": 530, "atoms_Å": "Al 0.000 0.000 0.000; Cl -0.824 0.458 -1.858; Cl -1.211 -0.614 1.580; O 1.077 1.366 0.547; C 2.332 1.328 0.676; C 3.151 0.235 0.429; H 4.215 0.315 0.574; C 2.595 -0.960 -0.005; O 1.371 -1.183 -0.214; C 3.497 -2.171 -0.281; F 4.776 -1.896 -0.041; F 3.133 -3.187 0.493; F 3.377 -2.537 -1.552; C 2.941 2.652 1.157; F 2.654 3.618 0.291; F 4.264 2.570 1.274; F 2.433 2.974 2.341"}}, {"species": "Al(hfac)Cl", "spin_in_ωB97M-V": "doublet", "in_PBE0-D3(BJ)": {"ligands": [{"ligand": "Cl", "count": 1, "distances_Å": {"Al–Cl": [2.046]}, "summed_bond_order": 1.05, "intrinsic_charge_e": -0.31}, {"ligand": "hfac", "count": 1, "distances_Å": {"Al–O": [1.703, 1.703]}, "summed_bond_order": 1.36, "intrinsic_charge_e": -1.11}], "centre's_charge_e": {"intrinsic": 1.42, "Bader": 2.49}, "atoms_Å": "Al 0.000 0.000 0.000; Cl 1.542 -0.240 -1.323; O 0.116 0.679 1.557; C -0.993 0.778 2.321; C -2.250 0.360 1.932; H -3.063 0.491 2.629; C -2.536 -0.216 0.709; O -1.624 -0.441 -0.261; C -3.911 -0.660 0.321; F -4.796 -0.431 1.294; F -4.339 -0.023 -0.778; F -3.942 -1.971 0.042; C -0.718 1.397 3.656; F -0.217 2.634 3.528; F 0.183 0.687 4.349; F -1.825 1.482 4.396"}}, {"species": "Cl", "spin_in_ωB97M-V": "doublet"}, {"species": "AlCl2", "spin_in_ωB97M-V": "doublet", "in_PBE0-D3(BJ)": {"ligands": [{"ligand": "Cl", "count": 2, "distances_Å": {"Al–Cl": [2.101]}, "summed_bond_order": 1.0, "intrinsic_charge_e": -0.36}], "centre's_charge_e": {"intrinsic": 0.72, "Bader": 1.63}, "atoms_Å": "Al 0.000 0.000 0.000; Cl 0.982 0.994 1.569; Cl 0.280 -2.070 -0.223"}}, {"species": "hfac", "spin_in_ωB97M-V": "doublet", "in_PBE0-D3(BJ)": {"bond_lengths_Å": {"C–O": [1.21], "C–C": [1.45, 1.55], "C–H": [1.08], "C–F": [1.32, 1.33, 1.34]}, "atoms_Å": "O 0.000 0.000 0.000; C 0.477 -0.516 -0.986; C -0.218 -1.626 -1.615; H -1.144 -1.882 -1.111; C 0.162 -2.397 -2.779; O 1.160 -2.242 -3.441; C -0.850 -3.508 -3.155; F -0.460 -4.177 -4.219; F -0.988 -4.362 -2.133; F -2.050 -2.968 -3.398; C 1.816 0.031 -1.541; F 2.754 -0.915 -1.517; F 2.228 1.045 -0.800; F 1.662 0.462 -2.792"}}, {"species": "Al(CF3C(O)CHCO)Cl2", "spin_in_ωB97M-V": "doublet", "in_PBE0-D3(BJ)": {"ligands": [{"ligand": "Cl", "count": 2, "distances_Å": {"Al–Cl": [2.082]}, "summed_bond_order": 0.92, "intrinsic_charge_e": -0.38}, {"ligand": "CF3C(O)CHCO", "count": 1, "distances_Å": {"Al–O": [1.808, 1.866]}, "summed_bond_order": 0.9, "intrinsic_charge_e": -0.39}], "centre's_charge_e": {"intrinsic": 1.16, "Bader": 2.49}, "atoms_Å": "Al 0.000 0.000 0.000; Cl 1.348 0.635 -1.454; Cl -0.872 -1.888 -0.108; O 0.795 0.195 1.677; C 0.410 0.989 2.529; C -0.638 1.904 2.513; H -0.838 2.534 3.362; C -1.406 1.968 1.367; O -1.247 1.269 0.319; C -2.578 2.953 1.275; F -2.384 3.792 0.264; F -2.709 3.664 2.392; F -3.709 2.288 1.065"}}, {"species": "CF3", "spin_in_ωB97M-V": "doublet", "in_PBE0-D3(BJ)": {"bond_lengths_Å": {"C–F": [1.31]}, "atoms_Å": "F 0.000 0.000 0.000; C -1.073 -0.667 -0.357; F -0.762 -1.827 -0.888; F -1.831 0.041 -1.162"}}, {"species": "Al(CF3)Cl2", "spin_in_ωB97M-V": "singlet", "in_PBE0-D3(BJ)": {"ligands": [{"ligand": "Cl", "count": 2, "distances_Å": {"Al–Cl": [2.067]}, "summed_bond_order": 0.99, "intrinsic_charge_e": -0.34}, {"ligand": "CF3", "count": 1, "distances_Å": {"Al–C": [2.015]}, "summed_bond_order": 0.72, "intrinsic_charge_e": -0.35}], "centre's_charge_e": {"intrinsic": 1.03, "Bader": 2.36}, "atoms_Å": "Al 0.000 0.000 0.000; Cl 0.496 1.404 -1.433; Cl -1.586 0.258 1.300; F 0.554 -2.647 -0.698; C 1.080 -1.697 0.110; F 1.110 -2.222 1.349; F 2.359 -1.532 -0.273"}}, {"species": "CF3C(O)CHCO", "spin_in_ωB97M-V": "singlet", "in_PBE0-D3(BJ)": {"bond_lengths_Å": {"C–O": [1.14, 1.2], "C–C": [1.33, 1.45, 1.55], "C–H": [1.08], "C–F": [1.33, 1.34]}, "atoms_Å": "O 0.000 0.000 0.000; C -0.974 -0.500 -0.333; C -2.079 -1.060 -0.805; H -2.191 -1.043 -1.882; C -3.133 -1.683 -0.038; O -4.113 -2.182 -0.526; C -3.008 -1.709 1.504; F -1.849 -1.172 1.923; F -3.997 -1.016 2.056; F -3.063 -2.957 1.952"}}], "relaxed_again_in_plane_waves": {"method": "From the same search, relaxed in rev-vdW-DF2 with the spin held, and with vibrations by finite differences. Its entropy is harmonic, at 1 bar, with softer modes raised to 50 cm⁻¹.", "species": [{"species": "Al(hfac)Cl2", "in_rev-vdW-DF2": {"spin": "singlet", "entropy_at_298_K_J_per_mol_K": 552, "wavenumbers_cm⁻¹_(imaginary_as_negative)": "14 16 29 44 93 97 102 122 143 216 221 245 267 275 280 310 351 392 461 491 506 521 535 593 598 640 656 715 723 755 796 830 942 1092 1111 1113 1120 1138 1156 1212 1317 1445 1543 1598 3169"}}]}, "notes_on_the_results": {"doubts": ["The total lacks Al(hfac)Cl2 → Al(CF3)Cl2 + CF3C(O)CHCO, which has no rate but may be faster."]}, "run_times": ["search over shapes, conformers and spins, with the learned potential OrbMol-v2, 8 runs (3 to 17 atoms): 16 to 94 s each on 4 vCPUs (AMD EPYC, Intel Xeon).", "rev-vdW-DF2 relaxations and vibrations in plane waves, in the DFT code (17 atoms): 1,640 s on 8 vCPUs (AMD EPYC).", "single points in four functionals in plane waves, in the DFT code, 10 runs (1 to 17 atoms): 40 to 387 s each on 8 vCPUs (AMD EPYC).", "PBE0-D3(BJ) relaxations and vibrations, in the DFT code, 4 runs (13 to 17 atoms): 176 to 545 s each on 8 vCPUs (AMD EPYC).", "single points in four functionals, with PBE0's charges and bond orders, in the DFT code, 4 runs (13 to 17 atoms): 72 to 157 s each on 8 vCPUs (AMD EPYC).", "survey of the ways to fall apart, with the learned potential OrbMol-v2 (17 atoms): 103 s on 4 vCPUs (AMD EPYC).", "CCSD(T) in a triple-zeta basis, and MP2 in a quadruple-zeta one, in the DFT code, 4 runs (13 to 17 atoms): 42 to 61 s each on one H200.", "PBE0-D3(BJ) relaxations and vibrations, in the DFT code, 5 runs (1 to 10 atoms): 5 to 359 s each on 4 vCPUs (AMD EPYC).", "single points in four functionals, with PBE0's charges and bond orders, in the DFT code, 5 runs (1 to 10 atoms): 4 to 70 s each on 4 vCPUs (AMD EPYC).", "CCSD(T) in a triple-zeta basis, and MP2 in a quadruple-zeta one, in the DFT code, 3 runs (1 to 4 atoms): 3 to 22 s each on 4 vCPUs (AMD EPYC).", "search for a saddle point, with the learned potential OrbMol-v2 (17 atoms): 748 s on 4 vCPUs (AMD EPYC).", "CCSD(T) in a triple-zeta basis, and MP2 in a quadruple-zeta one, in the DFT code (7 atoms): 65 s on 8 vCPUs (AMD EPYC).", "CCSD(T) in a triple-zeta basis, and MP2 in a quadruple-zeta one, in the DFT code (10 atoms): 61 s on 16 vCPUs (AMD EPYC)."]}